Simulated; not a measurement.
{"formula": "BaAl2(P2O7)2", "space_group": "P-1", "property": "point defect", "of": {"defect": "Cl on O's site", "site": ["O", "2i", 0.0747, 0.6762, 0.2627]}, "method": {"name": "DD-RSH-CAM supercell at one k-point, with the atoms held where r²SCAN left them after a search in PBEsol, and corrected for its size", "program": "VASP 6.6.1, with our DFT code for the band gap and the permittivities, and pydefect 0.10.1 for the correction", "known_error": "Seventeen donors' levels were 0.19 eV from measured ones on average, but the six deeper than 0.1 eV were 0.4 off and the worst 1.7."}, "notes": ["A charge more negative than −1 would be unusual for this defect, and isn't counted. Its last electrons may be trapped on the host's atoms beside it.", "In our tests on nine oxides of Zn, Cd or main-group metals, DD-RSH-CAM's gap was always wider than the measured one, by 0.7 eV on average. So this gap may be too wide, and levels may lie nearer one edge or both than is given.", "The remaining notes are on the crystal's structure and ground state.", "The gap in r²SCAN is typically 20 to 30% too narrow, by our tests."], "caution": "Some of these results are doubtful; see the notes after them.", "values": {"host_band_gap_eV": 10.28, "stable_charges": [1, -1], "further_charges_may_be_stable": true, "transition_levels": [{"charges": "+1/-1", "above_valence_band_eV": 6.16, "below_conduction_band_eV": 4.12}]}, "structure": {"cell": {"a": 6.041, "b": 6.088, "c": 7.778, "alpha": 96.59, "beta": 102.3, "gamma": 104.67}, "sites": [["Ba", "1a", 0, 0, 0], ["Al", "2i", 0.3775, 0.6907, 0.2293], ["P", "2i", 0.1808, 0.4648, 0.8073], ["P", "2i", 0.4881, 0.2444, 0.3372], ["O", "2i", 0.0747, 0.6762, 0.2627], ["O", "2i", 0.2259, 0.6382, 0.9772], ["O", "2i", 0.2464, 0.6144, 0.6593], ["O", "2i", 0.3238, 0.3692, 0.2371], ["O", "2i", 0.3328, 0.3001, 0.8288], ["O", "2i", 0.4293, 0.0077, 0.2225], ["O", "2i", 0.4789, 0.2409, 0.5271]], "relaxed_in": "r²SCAN", "starting_structure": "a guess, made by putting other elements into another crystal's structure, and relaxing or resizing it with learned potentials"}, "ground_state": {"method": "r²SCAN", "program": "our DFT code", "energy_above_hull_meV_per_atom": 0, "magnetic_order": "none"}, "notes_on_the_results": {"notes": ["Charges from +1 to −3 were calculated, in a supercell of 84 atoms whose images lie 9.6 Å apart. There, at one mean-value k-point, away from Γ, VASP relaxed 20 defect structures with PBEsol, and then, with r²SCAN, the best at each charge that the defect held. A relaxation stops, often at its first step in the second functional, once it is predicted to gain under 4 meV more in the first or 8 meV in the second, and that gain is counted. One that runs out of steps may have up to 50 meV left. The size correction (after Kumagai and Oba) uses a static permittivity of 5.5 to 7.7 by axis. Of three sites it is on the one that is lowest at a charge of +1, by 0.15 and 0.40 eV in PBEsol. Its other charges were started only there, and on another site its levels may differ. Of the seven sites that O has, only three were calculated.", "VASP then ran DD-RSH-CAM on five of the defect's structures and on the perfect cell, with the atoms held. Those are the states that were stable in r²SCAN or might become so, and the hybrid hasn't tested any other charge. The valence-band top is the perfect cell's highest level, moved by r²SCAN's step from its k-point to the true top, and the gap of 10.3 eV is DD-RSH-CAM's by our DFT code. DD-RSH-CAM's share of exact exchange falls from 100% at short range to 40% at long range, which is the inverse of the crystal's electronic permittivity, and is half way between at 0.3 Å.", "As the Fermi level rises through the gap, the defect's charge seems to go from +1 to −1, then −2, then −3. (+1/−1) lies 6.16 eV above the valence-band top and 4.12 eV below the conduction-band bottom. It takes more than one electron at once (negative U), and there the charge 0 lies 0.81 eV higher. (−1/−2) isn't settled, and came out 9.82 eV above the valence-band top and 0.46 eV below the conduction-band bottom. (−2/−3) isn't settled, and came out 10.06 eV above the valence-band top and 0.22 eV below the conduction-band bottom.", "Counting from the valence-band top, the study from r²SCAN's energies, in HSE06's gap of 7.5 eV, has (+1/−1) at 4.08 eV. That puts (+1/−1) 3.40 eV below HSE06's conduction-band bottom.", "At a charge of +1, it has 1 P at 2.01 Å and 1 Al at 2.55 Å, where O had 1 P at 1.51 Å and 1 Al at 1.88 Å, and lies 0.7 Å off the site. At a charge of −1, it has 12 O at 2.98 to 3.63 Å, 5 P at 3.19 to 3.57 Å and 2 Ba at 3.25 to 3.28 Å, where O had 3 P at 1.51 to 3.62 Å, 1 Al at 1.88 Å, 5 O at 2.46 to 3.14 Å and 1 Ba at 3.04 Å (of which 1 Al is now 3.97 Å away), and lies 2.6 Å off the site, and 2 Ba atoms have moved 0.8 Å off their sites. At a charge of −2, with one unpaired electron and 53% of the atoms' spin on one P, it has 12 O at 2.97 to 3.62 Å, 2 Ba at 3.13 to 3.61 Å and 5 P at 3.15 to 3.50 Å, where O had 3 P at 1.51 to 3.62 Å, 1 Al at 1.88 Å, 4 O at 2.46 to 3.14 Å and 1 Ba at 3.04 Å (of which 1 Al is now 3.91 Å away), and lies 2.6 Å off the site, and one Ba atom has moved 0.8 Å towards the defect's site. At a charge of −3, it has 10 O at 2.94 to 3.48 Å, 2 Ba at 3.11 to 3.21 Å and 5 P at 3.40 to 3.55 Å, where O had 2 P at 1.51 to 3.52 Å, 1 Al at 1.88 Å, 4 O at 2.46 to 3.14 Å and 1 Ba at 3.04 Å (of which 1 Al is now 3.82 Å away), and lies 2.6 Å off the site, and 2 O atoms have moved 0.7 to 1.0 Å away from the defect's site.", "At a charge of −1, DD-RSH-CAM leaves a force of 1.6 eV/Å, net of any in the perfect cell, on an atom, so that state might gain up to some tenths of an eV by relaxing.", "That near the conduction-band bottom, and at so high a charge, (−2/−3) may not lie in the gap at all, given the error of the correction for the cell's size.", "At a charge of −1, −2 and −3 it has moved so far that it is really an interstitial beside a vacancy. Only the nearest neighbours are listed, so longer bonds may be left out."]}, "run_times": {"this_property": ["Our DFT code, r²SCAN DFPT permittivity and Born charges with their ground state (21 atoms, 45 k-points, further k-points of its own for the field's response): 25 s on 16 vCPUs (Intel Xeon).", "Our DFT code, RPA@r²SCAN dielectric matrix at one q-point with its ground state (21 atoms, 4 k-points, 1,110 empty bands, 150 eV screening cutoff): 33 s on 16 vCPUs (AMD EPYC).", "Our DFT code, DD-RSH-CAM single point (21 atoms, 18 k-points): 76 s on 16 vCPUs (Intel Xeon).", "Our DFT code, DD-RSH-CAM's screened stand-in single point with band energies (21 atoms, 18 k-points, bands at 2 k-points): 77 s on 16 vCPUs (Intel Xeon).", "Our DFT code, r²SCAN single point (21 atoms, 45 k-points): 14 s on 4 vCPUs (AMD EPYC).", "Our DFT code, HSE06 single point with band energies (21 atoms, 18 k-points, bands at 2 k-points): 75 s on 16 vCPUs (AMD EPYC).", "Our DFT code, r²SCAN single point with band energies (21 atoms, 80 k-points, bands at 4 k-points): 8 s on 16 vCPUs (AMD EPYC).", "Our DFT code, r²SCAN DFPT Γ-point phonons, permittivity and Born charges with their ground state (21 atoms, 45 k-points, further k-points of its own for the field's response): 46 s on 16 vCPUs (AMD EPYC).", "pydefect, finite-size charge corrections, 25 runs: 2 to 4 s each on 4 vCPUs (AMD EPYC), summing to 66 s.", "Its runs, timed or not, include those on the perfect crystal, and the semilocal search for the defect's structures."]}}